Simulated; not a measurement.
{"formula": "CdP2", "space_group": "P4_32_12", "property": "relaxed structure and ground state", "method": {"name": "r²SCAN0", "program": "dft", "in_general": "The crystal is relaxed with density functional theory in a plane-wave PAW code, using r²SCAN0, a hybrid of r²SCAN with a quarter of exact exchange, with spin. DFT starts from a learned potential's guess (PET-MAD or PET-OMat) where that lies near the starting structure, and from the starting structure too where the guess goes far. A few collinear magnetic orders are tried wherever a moment survives, and the relaxation keeps the starting symmetry unless such an order lowers it. All this is at 0 K, for perfectly ordered crystals, without zero-point energy, spin–orbit coupling, a Hubbard U or long-range dispersion forces. Here r²SCAN relaxes each crystal first and searches its magnetic orders. r²SCAN0 then relaxes it again on a coarser k-mesh, and its energy is corrected to the usual mesh by the change that r²SCAN shows between the two. In HSE06, where we tested it, that leaves an error of about 2 meV per atom in an insulator, and up to 20 in a metal. Where both functionals give a crystal no moments and a gap of over 0.15 eV, and r²SCAN shows that the coarser mesh displaces its structure, that is corrected in the same way.", "caveats": ["Here k is in the reciprocal axes of the conventional cell. r²SCAN0 is meant for wide gaps. In our tests, those that it put under 5 eV were 0.8 eV too wide on average."]}, "structure": {"cell": {"a": 5.3, "c": 19.778}, "sites": [["Cd", "8b", 0.1289, 0.3471, 0.2014], ["P", "8b", 0.018, 0.0239, 0.6259], ["P", "8b", 0.1924, 0.7127, 0.4346]], "relaxed_in": "r²SCAN0", "starting_structure": "a calculated one from the Materials Project", "before_relaxation": {"space_group": "P4_32_12", "cell": {"a": 5.316, "c": 19.846}, "sites": [["Cd", "8b", 0.127, 0.3465, 0.2016], ["P", "8b", 0.0197, 0.0243, 0.626], ["P", "8b", 0.1925, 0.7142, 0.4345]]}}, "values": {"volume_Å3_per_atom": 23.15, "density_g_per_cm3": 4.17, "formation_energy_eV_per_atom": -0.233, "band_gap_eV": 2.92, "least_direct_gap_eV": 3.06, "magnetic_order": "none"}, "notes_on_the_results": {"notes": ["Relaxed CdP₂: space group P4_32_12, 24 atoms in the primitive cell, 23.15 Å³ per atom, 4.17 g/cm³", "Neighbours: Cd has 4 P (1 at 2.55, 2 at 2.59 and 1 at 2.60 Å) [CdP₄ tetrahedron, angles 99 to 125°]. P1 has 2 P at 2.16 and 2.20 Å (111° apart) and 2 Cd at 2.59 Å. P2 has 2 P at 2.16 and 2.20 Å (110° apart) and 2 Cd at 2.55 and 2.60 Å.", "Formation energy: −0.233 eV per atom, from hcp Cd (space group P6_3/mmc) and black P (space group Cmce; measured enthalpies usually start from red P or else from white P, which lies higher).", "Magnetism: no moments.", "r²SCAN had relaxed the crystal to 23.38 Å³ per atom.", "Band gap (r²SCAN0): 2.92 eV, indirect, from a point near k = (0.27, 0.27, 0) to a point near k = (0.07, 0.07, 0). The least direct gap is 3.06 eV, at a point near k = (0.04, 0.04, 0). On this structure r²SCAN's gap is 1.66 eV, and its least direct gap is 1.80 eV. Here k is in the reciprocal axes of the conventional cell. r²SCAN0 is meant for wide gaps. In our tests, those that it put under 5 eV were 0.8 eV too wide on average."]}, "run_times": {"this_calculation": ["r²SCAN single point, 4 runs (24 atoms): from 10 s (16 k-points) to 59 s (18 k-points, spin-polarised) on 4 vCPUs (AMD EPYC), summing to 1.9 min.", "r²SCAN relaxation (24 atoms, 18 k-points, 5 steps): 62 s on 4 vCPUs (AMD EPYC).", "r²SCAN0 relaxation (24 atoms, 16 k-points, 4 steps): 4.2 min on 16 vCPUs (AMD EPYC).", "r²SCAN single point with band energies, 2 runs (24 atoms, 18 k-points): 19 s (bands at 25 k-points) and 23 s (bands at 16 k-points) on 16 vCPUs.", "r²SCAN single point with band energies, 2 runs (24 atoms, 18 k-points, bands at 10 k-points): 32 to 34 s each on 4 vCPUs (AMD EPYC).", "r²SCAN0 single point with band energies (24 atoms, 18 k-points, bands at 4 k-points): 2.5 min on 16 vCPUs (AMD EPYC).", "Together these used 2.3 vCPU-hours."]}}